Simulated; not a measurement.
{"formula": "Sr2ZnAs", "space_group": "Amm2", "property": "Bader charges", "method": {"name": "r²SCAN+rVV10, with Bader's analysis of the density", "program": "our DFT code", "known_error": "In our tests on over 100 crystals, our DFT code's and VASP's mean charges of an element differed by 0.01 e in the median, and by about 0.3 e at most, in perchlorates, where our DFT code's match a calculation with all the electrons."}, "notes": ["A Bader charge is not an oxidation state: in a salt it's usually smaller, and in an alloy it also counts how the atoms share the space.", "Our own script averages the atoms' charges, and gives any maximum of the density on a bond between two like atoms of a non-metal or metalloid to those atoms.", "Electrons between the atoms, as in an electride, count as an atom's unless the density has a maximum there."], "structure": {"cell": {"a": 4.376, "b": 4.525, "c": 11.588}, "sites": [["Sr", "2a", 0, 0, 0], ["Sr", "2b", 0.5, 0, 0.276], ["Zn", "2a", 0, 0, 0.7094], ["As", "2b", 0.5, 0, 0.5641]], "relaxed_in": "r²SCAN+rVV10", "starting_structure": "a calculated one from the Alexandria database"}, "values": {"mean_charges_e": {"Sr": 1.32, "Zn": -0.93, "As": -1.72}, "mean_basin_volumes_Å3": {"Sr": 21.6, "Zn": 32.7, "As": 38.8}}, "ground_state": {"method": "r²SCAN+rVV10", "program": "our DFT code", "energy_above_hull_meV_per_atom": 114, "magnetic_order": "none"}, "run_times": {"this_property": ["Our DFT code, r²SCAN+rVV10 single point with Bader charges (4 atoms, 1,944 k-points): 16 s on 16 vCPUs (AMD EPYC)."]}}